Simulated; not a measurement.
{"formula": "Na3P3O9·6H2O", "space_group": "P-1", "property": "spin–orbit splittings at the band edges", "method": {"name": "r²SCAN with spin–orbit coupling", "program": "dft", "known_error": "In our tests on 11 semiconductors with no atom heavier than tellurium, r²SCAN's split-off energies were typically 5% under the measured ones (in Carrier and Wei, arXiv:cond-mat/0403409), while its gaps are usually too narrow, and its spin splittings have had only one test against measurement (Sakano et al., arXiv:1205.3005)."}, "notes": ["The bands, and so the gap, were made self-consistent with spin–orbit coupling, with no atom moved.", "The crystal has an inversion, which with time reversal keeps every level twofold, so no band's spins are split.", "Coordinates of k are in the reciprocal axes of the conventional cell.", "The remaining notes are on the crystal's structure and ground state.", "A real form can lie above another if it is made at high pressure or temperature. DFT can also misrank two forms, as r²SCAN puts rutile above anatase, and hcp Co above bcc.", "The gap in r²SCAN+rVV10 is typically 20 to 30% too narrow, by our tests."], "structure": {"cell": {"a": 7.723, "b": 9.338, "c": 10.631, "alpha": 66.86, "beta": 73.89, "gamma": 88.47}, "sites": [["Na", "2i", 0.1171, 0.4075, 0.4246], ["Na", "2i", 0.1423, 0.5725, 0.0696], ["Na", "2i", 0.1531, 0.7588, 0.699], ["H", "2i", 0.0029, 1.0018, 0.7595], ["H", "2i", 0.0703, 0.0975, 0.514], ["H", "2i", 0.1795, 0.1137, 0.6735], ["H", "2i", 0.1922, 0.7179, 0.2827], ["H", "2i", 0.2029, 0.1514, 0.3631], ["H", "2i", 0.245, 0.909, 0.0695], ["H", "2i", 0.2434, 0.7149, 0.4163], ["H", "2i", 0.37, 0.0823, 0.209], ["H", "2i", 0.3805, 0.7874, 0.0532], ["H", "2i", 0.4187, 0.905, 0.4131], ["H", "2i", 0.5007, 0.7463, 0.4684], ["H", "2i", 0.4921, 0.8177, 0.7668], ["P", "2i", 0.2073, 0.2432, 0.008], ["P", "2i", 0.2379, 0.3883, 0.7064], ["P", "2i", 0.4686, 0.5092, 0.8193], ["O", "2i", 0.0616, 0.3285, 0.0639], ["O", "2i", 0.083, 0.1675, 0.4147], ["O", "2i", 0.0957, 0.4981, 0.7128], ["O", "2i", 0.1208, 0.0139, 0.6908], ["O", "2i", 0.1541, 0.6723, 0.3871], ["O", "2i", 0.1945, 0.2408, 0.8606], ["O", "2i", 0.2282, 0.0797, 0.1018], ["O", "2i", 0.2529, 0.7991, 0.0844], ["O", "2i", 0.2741, 0.3208, 0.5972], ["O", "2i", 0.334, 0.4659, 0.2102], ["O", "2i", 0.3494, 0.6303, 0.8429], ["O", "2i", 0.3891, 0.7966, 0.4842], ["O", "2i", 0.4015, 0.3418, 0.9565], ["O", "2i", 0.4181, 0.0915, 0.2816], ["O", "2i", 0.4284, 0.4647, 0.6971]], "relaxed_in": "r²SCAN+rVV10", "starting_structure": "a calculated one from the Materials Project"}, "values": {"r²SCAN_gap_without_the_coupling_eV": 5.83, "r²SCAN_gap_with_the_coupling_eV": 5.83, "valence_top_at": "zone-boundary point k = (0.5, 0, 0.5)", "conduction_bottom_at": "Γ", "valence_spin_splitting_meV": 0, "valence_spin_splitting_coefficient_α_eV_Å": 0, "conduction_spin_splitting_meV": 0, "conduction_spin_splitting_coefficient_α_eV_Å": 0}, "ground_state": {"method": "r²SCAN+rVV10", "program": "dft", "energy_above_hull_meV_per_atom": 27, "magnetic_order": "none"}, "notes_on_the_results": {"notes": ["Without the coupling, neither edge is a threefold level that lies clear of the other bands, so no split-off energy is given.", "The remaining notes are on the crystal's structure and ground state.", "Another structure of this formula, one from the Materials Project in space group Pna2_1, lies 24 meV per atom below the crystal."]}, "run_times": {"this_property": ["r²SCAN single point, 2 runs (66 atoms): 9 s (18 k-points) and 30 s (72 k-points) on 16 vCPUs (AMD EPYC).", "r²SCAN single point with band energies, 2 runs (66 atoms, 18 k-points): 20 s (bands at 38 k-points) and 52 s (bands at 77 k-points) on 16 vCPUs (AMD EPYC).", "r²SCAN+SOC single point with band energies (66 atoms, 18 k-points, with a search for the band edges over many further k-points): 39 s on 16 vCPUs (AMD EPYC).", "Together these used 40 vCPU-minutes."]}}